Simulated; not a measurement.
{"formula": "Ca2Ag3InSn4", "space_group": "P-4m2", "property": "optical response and colour of a metal", "method": {"name": "r²SCAN", "program": "dft", "known_error": "In our tests on 21 metals, its reflectance near 633 nm missed the measured one by 4 percentage points in the median, but by 19 to 28 in copper, TiN and AuAl₂, and in an earlier test by 38 in VN."}, "notes": ["The spectrum is that of independent particles, without local fields or spin–orbit coupling. The free electrons' damping isn't calculated, but taken as 0.1 eV. The transitions between bands are smeared by 0.1 eV, and their lifetimes, which would smooth peaks and dips, are left out.", "A reflectance is a flat surface's at normal incidence, and the colour is that of its mirror reflection in daylight. They and ε are means over polarisations. The film is free-standing and has that mean ε, and the sunlight is AM1.5G. The sphere is far smaller than the wavelength, and a value for a range is a mean over photon energy. The dip is the lowest clear local minimum from 390 to 750 nm, and its place is only rough.", "r²SCAN puts the filled d bands of Ag too high, so any transitions from them begin too low, in a true metal by some tenths of an eV.", "The lowest plasmon is taken as the first energy at which ε₁ rises through zero with an ε₂ under 2, or under 5 if that zero is sharp. The strongest peak of energy loss can lie far higher. Over 8 eV ε₁ often grazes zero, so the plasmon can be many eV wide, and another zero could have counted. Its energy hasn't been tested against measurement.", "The remaining notes are on the crystal's structure and ground state.", "r²SCAN puts grey tin, the reference for Sn, about 0.1 eV per atom too far below white tin, the metal (against the real difference in Mehl et al., arXiv:2010.07168). So a metal's formation energy can be about 0.1 eV too high for each Sn atom, as our fit to measured intermetallics also finds, with a wide scatter. That changes its energy above the hull only where elemental Sn is a competing phase."], "structure": {"cell": {"a": 4.492, "c": 12.418}, "sites": [["Ca", "2g", 0, 0.5, 0.2567], ["Ag", "1a", 0, 0, 0], ["Ag", "2g", 0, 0.5, 0.6411], ["In", "1b", 0.5, 0.5, 0], ["Sn", "1c", 0.5, 0.5, 0.5], ["Sn", "1d", 0, 0, 0.5], ["Sn", "2g", 0, 0.5, 0.855]], "relaxed_in": "r²SCAN", "starting_structure": "a guess, made by putting other elements into a known structure and scaling its cell"}, "values": {"unscreened_plasma_energy_of_free_electrons_eV": 4.51, "least_unscreened_plasma_energy_over_polarisations_eV": 1.57, "polarisation_of_plasmon_and_onset": "across c", "lowest_plasmon_eV": 11.89, "interband_onset_eV": null, "reflectance_percent": {"450 nm": 56, "550 nm": 54, "633 nm": 50, "650 nm": 50}, "permittivity_at_633_nm": {"ε1": 4.2, "ε2": 20}, "dip_in_reflectance": {"wavelength_nm": 660, "reflectance_percent": 50}, "interband_ε2": {"0.5 eV": 28, "0.75 eV": 21, "1 eV": 17, "1.25 eV": 19, "1.5 eV": 23, "2 eV": 20, "3 eV": 17, "5 eV": 4.3}, "colour_CIELAB": {"L*": 78, "a*": -2, "b*": -3, "C*": 3}, "sunlight_absorbed_by_an_opaque_piece_percent": 42, "daylight_through_a_10_nm_film_percent": 20, "width_of_hyperbolic_range_eV": 0.55, "absorption_of_a_small_sphere_in_water_um2_per_um3": {"400 to 700 nm": 13, "700 to 1350 nm": 6.2}, "mean_interband_ε2_from_800_to_2500_nm": 20}, "ground_state": {"method": "r²SCAN", "program": "dft", "energy_above_hull_meV_per_atom": 38, "magnetic_order": "none"}, "notes_on_the_results": {"notes": ["The free electrons' plasma energy is 4.51 eV (5.4 across c and 1.6 along c). The plasmon is given for light polarised across c, where the crystal conducts best. That polarisation's ε₁ first rises through zero at 1.75 eV, but with an ε₂ of 14 that is too damped to count as a plasmon. The lowest zero that is sharp, or has little loss, is the plasmon at 11.89 eV.", "Up to 8 eV, the mean ε₂ of the transitions between bands has a local peak of 23 at 1.4 eV. For light polarised across c, the ε₂ of the transitions between bands is already over 1 at 0.3 eV, the lowest energy that is looked at, so no onset is given. A clear window, in which it stays under 1 just above the plasmon, is looked for only where the plasmon lies under 5 eV.", "At 633 nm, by axis, ε is 3.6 + 16i across c and 5.3 + 30i along c. Depending on the polarisation, it reflects 46% across c and 58% along c, a contrast of 11 points by the unrounded values.", "The absorption of a small sphere of it in water has no strong, clear peak between 0.5 and 5 eV, but rises to 121 μm² per μm³ by 5 eV. The sphere's plasmon needs ε₁ near −3.5 and a small ε₂.", "From 0.50 eV to 1.05 eV the crystal is hyperbolic: ε₁ is negative for one polarisation and positive for another, and in both larger in size than ε₂. The loss matters least at 0.72 eV, where ε is −49 + 32i across c and 27 + 18i along c. Its lower end is set by the positive ε₁, and just beyond it ε is 20 + 21i along c. Its upper end is set by the negative ε₁, and just beyond it ε is −17 + 17i across c."]}, "run_times": {"this_property": ["r²SCAN single point with independent-particle optics (10 atoms, 256 k-points, 128-point k-mesh for the optics, 154 bands, k·p interpolation between the k-points): 2.2 min on 4 vCPUs (AMD EPYC)."]}}